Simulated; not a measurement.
{"formula": "Hf3Ni4As4", "space_group": "I-42m", "property": "effective masses", "method": {"name": "r²SCAN without spin–orbit coupling or phonons, as the bare bands' conductivity masses, averaged over each edge's carriers at 300 K", "program": "The DFT code and BoltzTraP2 26.3.1", "known_error": "We have no test on the edges of a gap that may lie between d levels, whose masses depend strongly on the functional."}, "notes": ["A carrier's mass is the harmonic mean over directions.", "The distance to the next band is the least at one k-point, among the states within 0.1 eV of the edge.", "Spin–orbit coupling splits a degenerate valence top, and can make the holes' density-of-states mass lighter.", "Coordinates of k are in the reciprocal axes of the conventional cell."], "caution": "The crystal's structure or ground state is in some doubt; see the notes after the results.", "structure": {"cell": {"a": 5.755, "c": 11.381}, "sites": [["Hf", "2a", 0, 0, 0], ["Hf", "4d", 0, 0.5, 0.25], ["Ni", "8i", 0.2494, 0.2494, 0.375], ["As", "4c", 0, 0.5, 0], ["As", "4e", 0, 0, 0.2559]], "relaxed_in": "r²SCAN", "starting_structure": "a calculated one from the Open Quantum Materials Database"}, "values": {"electron_mass_mₑ": 0.6, "electron_masses_by_direction_mₑ": {"in the ab plane": 0.44, "along c": 2.2}, "electron_density_of_states_mass_mₑ": 0.75, "effective_density_of_conduction_states_at_300_K_per_cm3": 1.6e+19, "conduction_bottom_at": "zone-boundary point k = (0, 0, 1)", "distance_to_the_next_conduction_band_eV": 0.09, "hole_mass_mₑ": 0.68, "hole_masses_by_direction_mₑ": {"in the ab plane": 0.69, "along c": 0.67}, "hole_density_of_states_mass_mₑ": 1.7, "effective_density_of_valence_states_at_300_K_per_cm3": 5.5e+19, "valence_top_at": "Γ", "distance_to_the_next_valence_band_eV": 0.0}, "ground_state": {"method": "r²SCAN", "program": "dft", "energy_above_hull_meV_per_atom": 31, "magnetic_order": "none"}, "notes_on_the_results": {"notes": ["Two bands meet at the valence top, to within 5 meV.", "The remaining notes are on the crystal's structure and ground state.", "Another structure of this formula, one from OQMD in space group Pm, lies 25 meV per atom below the crystal.", "At its size, the gap in r²SCAN is typically 20 to 40% too narrow, by our tests, and can be under half the real one."]}, "run_times": {"this_property": ["r²SCAN single point with band energies (11 atoms, 147 k-points, bands at 30 k-points): 26 s on 4 vCPUs (AMD EPYC).", "r²SCAN single point with band energies, 5 runs (11 atoms, 147 k-points): from 21 s (bands at 151 k-points) to 41 s (bands at 320 k-points) on 16 vCPUs (AMD EPYC), summing to 2.6 min.", "BoltzTraP2, band interpolation and Boltzmann transport (11 atoms, 7 bands, 636 irreducible k-points): 13 s on 4 vCPUs (AMD EPYC).", "Together these used 44 vCPU-minutes."]}}